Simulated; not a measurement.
{"formula": "AgPdZr2F11", "space_group": "C2/m", "property": "surface energy and band edges", "of": {"face": "(1 0 0)", "termination": "F, with F at 0.18 Å and 2 F at 1.93 Å beneath it as cut"}, "method": {"name": "r²SCAN on a slab, with HSE06 for the band edges that are marked so", "program": "dft", "known_error": "Magnets with a gap are untested, and on ten faces of other crystals ionisation energies were on average 0.8 eV too low in r²SCAN and 0.4 eV off in HSE06, and up to 1.7 and 1.1 too low."}, "notes": ["The slab was started in the crystal's magnetic order, and no other was tried at the face.", "The band edges are the crystal's own, and leave out the face's states in the gap.", "The moments are sizes, for each element's outermost atoms, however deep those lie. Each is within a sphere whose radius is about 0.4 of its atom's shortest bond, so a change in that bond at the face changes the value by that alone.", "The cut parts a slightly buckled plane of atoms, and a face that ends in the whole plane can have very different values.", "The cut breaks 3.6 Ag–F (2.37 Å) and 3.6 Pd–F (2.17 Å) bonds per nm², for the two new faces together.", "The slab's atoms weren't shaken in DFT, so any distortion that orders the orbitals at the face may have been missed. In our tests with a U on six faces whose ions have a choice of orbitals, shaking lowered two surface energies, by 12 and 23%.", "The slab is bare and stoichiometric. A learned potential (PET-OMat) chose its cut and starting positions, from which r²SCAN relaxed it, with its middle held. A reconstruction may have been missed.", "The remaining notes are on the crystal's structure and ground state.", "r²SCAN can choose the wrong magnetic order, or give one to a crystal that really has none."], "caution": "The crystal's structure or ground state is in some doubt; see the notes after the results.", "structure": {"cell": {"a": 9.461, "b": 6.992, "c": 7.842, "beta": 116.26}, "sites": [["Ag", "2a", 0, 0, 0], ["Pd", "2c", 0, 0, 0.5], ["Zr", "4i", 0.4931, 0, 0.7638], ["F", "2d", 0, 0.5, 0.5], ["F", "4g", 0, 0.3361, 0], ["F", "4i", 0.2555, 0, 0.6539], ["F", "4i", 0.2767, 0, 0.1078], ["F", "8j", 0.0171, 0.2151, 0.3081]], "relaxed_in": "r²SCAN", "starting_structure": "a measured one from the Crystallography Open Database", "slab": {"atoms": 150, "thickness_A": 21.2, "surface_cell": {"a": 10.51, "b": 10.51, "gamma": 96.6}}}, "values": {"surface_energy_J_per_m2": 0.33, "ionisation_energy_eV": 7.33, "electron_affinity_eV": 5.94, "ionisation_energy_hse06_eV": 8.45, "electron_affinity_hse06_eV": 5.28, "gap_at_face_eV": 0.47, "empty_surface_states_below_conduction_bottom_eV": 0.92, "tensile_surface_stress_averaged_over_directions_N_per_m": 0.5, "outer_atoms_move_out_from_slab_middle_A": {"F": -0.09}, "moment_within_spheres_of_topmost_atoms_μB": {"Pd": 1.4}, "their_moment_within_spheres_in_the_crystal_μB": {"Pd": 1.47}}, "ground_state": {"method": "r²SCAN", "program": "dft", "energy_above_hull_meV_per_atom": 22, "magnetic_order": "antiferromagnetic"}, "notes_on_the_results": {"notes": ["The remaining notes are on the crystal's structure and ground state.", "Without a U, the gap in r²SCAN of a compound with moments on an open d shell can be several times too narrow."]}, "run_times": {"this_property": ["The learned potential PET-OMat, first guess at the structure, which DFT may not use (30 atoms): 9 s on 4 vCPUs (AMD EPYC).", "The learned potential PET-OMat, screening and relaxations of candidate slabs, 4 runs: from 73 s (at most 96 atoms, 1 face) to 6.2 min (at most 200 atoms, 3 faces) on 16 vCPUs, summing to 15 min.", "r²SCAN relaxation in a fixed cell, 7 runs (spin-polarised, cell with vacuum): from 1.9 min (60 atoms, 9 k-points, 9 steps) to 6.3 min (150 atoms, 9 k-points, 5 steps) on 16 vCPUs (AMD EPYC), summing to 28 min.", "r²SCAN single point, 16 runs (spin-polarised): from 22 s (30 atoms, 36 k-points) to 4.4 min (90 atoms, 20 k-points, cell with vacuum) on 16 vCPUs (AMD EPYC), summing to 27 min.", "r²SCAN single point with band energies, 4 runs (spin-polarised): from 16 s (30 atoms, 20 k-points, bands at 1 k-point) to 7.3 min (90 atoms, 20 k-points, bands at 29 k-points, cell with vacuum) on 16 vCPUs (AMD EPYC), summing to 20 min.", "HSE06 single point with band energies (30 atoms, 20 k-points, bands at 9 k-points, spin-polarised): 1.9 min on 16 vCPUs (AMD EPYC).", "HSE06 single point, 3 runs (spin-polarised, cell with vacuum): from 4.0 min (60 atoms, 6 k-points) to 11 min (90 atoms, 4 k-points) on 16 vCPUs (AMD EPYC), summing to 21 min.", "Together these used 30 vCPU-hours.", "These runs were for 4 cuts of its faces together."]}}